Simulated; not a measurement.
{"material": "amorphous Sc₀.₆Si₀.₄O₁.₀₃N₀.₄₄ on GaN", "family": "amorphous insulators on GaN and silicon carbide", "design": {"channel": "GaN", "host": "Sc", "guest": "Si", "share": 0.4, "nitrogen": 0.3}, "what": "one periodic stack of amorphous Sc₀.₆Si₀.₄O₁.₀₃N₀.₄₄ and GaN(0001), with two interfaces", "formula": "Ga120Sc30H18N144O58Si20", "method": "Quenched from the melt with the learned potential PET-MAD, and partly relaxed in r²SCAN with the channel's inner planes held. The barriers use this stack's line-up, HSE06 edges for the channel, and dielectric-dependent PBE0 edges for the vibrating glass. The channel is two mirrored halves, whose backs are capped with hydrogen and face each other across a gap.", "check_against_measurements": {"summary": "Barriers for holes were compared with 18 photoemission values from three groups, mostly of simple oxides on GaN. A change of insulator within one group's values was 0.63 eV off, against 1.03 eV for predicting no change, but among the metal oxides alone it was hardly better than predicting no change. Barriers for electrons failed the same check (1.6 eV off, no better than no change), and oxynitrides, the interface's own dipole and the other properties are unchecked.", "properties": {"barrier for holes": {"bar": "missed, with an error in a change of 0.63 eV, where 0.5 was allowed and predicting no change gives 1.03", "least_change_taken_as_resolved": "0.65 eV"}}, "failed": {"barrier for electrons": "an error in a change of 1.63 eV, against a bar of 0.50 and 1.60 for predicting no change"}}, "known_limit": "Against 12 measured cases on GaN and SiC, ten of this method's conduction edges were within about 0.8 eV, as often high as low. MgO's was about 3 eV too low, and that of an oxide of Al and Ti 1.5 eV too high. So a change in the barrier for electrons between insulators was no better than predicting none.", "caveats": ["By our own rule, a cell is partly crystallised if its cations' strongest Bragg peak is over half a perfect crystal's. Glassy ones have 0.15 to 0.4 of it, and some lie between.", "The hybrid's gaps of these glasses can miss those of real films by about 2 eV either way. Silica's is 9.9 eV against a measured 8.9 (Afanas'ev and Stesmans, 2000), and MgO's barriers on GaN are 2.3 eV for holes and 0.1 for electrons, against a measured 1.2 and 2.8 (Supardan and colleagues, 2019)."], "quench_ps": 13.8, "partly_crystallised": false, "strongest_bragg_peak_of_the_cations": 0.225, "barriers_ev": {"electrons": 2.381, "holes": -0.251}, "r2scan_gap_at_one_k_point_ev": 1.432, "largest_force_left_ev_angstrom": 0.091, "structure_from_learned_potential": {"lattice_angstrom": [[9.567, 5.524, 0.0], [-9.567, 5.524, 0.0], [0.0, 0.0, 46.492]], "sites_fractional": [["Ga", 0.9994, 0.4996, 0.6019], ["Ga", 0.1618, 0.8366, 0.6007], ["Ga", 0.0005, 0.9999, 0.6049], ["Ga", 0.1665, 0.3312, 0.6032], ["Ga", 0.3318, 0.6683, 0.5963], ["Ga", 0.3318, 0.1623, 0.6046], ["Ga", 0.5067, 0.5042, 0.6059], ["Ga", 0.6663, 0.845, 0.6047], ["Ga", 0.49, 0.995, 0.6039], ["Ga", 0.6676, 0.3271, 0.6019], ["Ga", 0.8315, 0.6572, 0.6062], ["Ga", 0.834, 0.1671, 0.6002], ["N", 0.1654, 0.6684, 0.5888], ["N", 0.3323, 0.0027, 0.5876], ["N", 0.1681, 0.1652, 0.5902], ["N", 0.3364, 0.5003, 0.5918], ["N", 0.4975, 0.8326, 0.5883], ["N", 0.5, 0.3345, 0.5917], ["N", 0.6687, 0.6727, 0.5929], ["N", 0.8362, 0.0014, 0.5893], ["N", 0.6621, 0.1575, 0.5888], ["N", 0.8315, 0.497, 0.5888], ["N", 0.9865, 0.8274, 0.5895], ["N", 0.0035, 0.3358, 0.5886], ["Ga", 0.1653, 0.6671, 0.5463], ["Ga", 0.334, 0.0012, 0.5468], ["Ga", 0.1668, 0.1651, 0.548], ["Ga", 0.334, 0.4983, 0.5473], ["Ga", 0.5017, 0.8354, 0.5465], ["Ga", 0.4994, 0.3329, 0.5484], ["Ga", 0.668, 0.6683, 0.549], ["Ga", 0.8342, 0.9997, 0.5475], ["Ga", 0.6656, 0.1649, 0.5471], ["Ga", 0.833, 0.5005, 0.5472], ["Ga", 0.9969, 0.8326, 0.5478], ["Ga", 0.0007, 0.3338, 0.5469], ["N", 0.0, 0.5, 0.5339], ["N", 0.1667, 0.8333, 0.5339], ["N", 0.0, 0.0, 0.5339], ["N", 0.1667, 0.3333, 0.5339], ["N", 0.3333, 0.6667, 0.5339], ["N", 0.3333, 0.1667, 0.5339], ["N", 0.5, 0.5, 0.5339], ["N", 0.6667, 0.8333, 0.5339], ["N", 0.5, 0.0, 0.5339], ["N", 0.6667, 0.3333, 0.5339], ["N", 0.8333, 0.6667, 0.5339], ["N", 0.8333, 0.1667, 0.5339], ["Ga", 0.0, 0.5, 0.4918], ["Ga", 0.1667, 0.8333, 0.4918], ["Ga", 0.0, 0.0, 0.4918], ["Ga", 0.1667, 0.3333, 0.4918], ["Ga", 0.3333, 0.6667, 0.4918], ["Ga", 0.3333, 0.1667, 0.4918], ["Ga", 0.5, 0.5, 0.4918], ["Ga", 0.6667, 0.8333, 0.4918], ["Ga", 0.5, 0.0, 0.4918], ["Ga", 0.6667, 0.3333, 0.4918], ["Ga", 0.8333, 0.6667, 0.4918], ["Ga", 0.8333, 0.1667, 0.4918], ["N", 0.1667, 0.6667, 0.478], ["N", 0.3333, 1.0, 0.478], ["N", 0.1667, 0.1667, 0.478], ["N", 0.3333, 0.5, 0.478], ["N", 0.5, 0.8333, 0.478], ["N", 0.5, 0.3333, 0.478], ["N", 0.6667, 0.6667, 0.478], ["N", 0.8333, 1.0, 0.478], ["N", 0.6667, 0.1667, 0.478], ["N", 0.8333, 0.5, 0.478], ["N", 0.0, 0.8333, 0.478], ["N", 1.0, 0.3333, 0.478], ["Ga", 0.1667, 0.6667, 0.4359], ["Ga", 0.3333, 1.0, 0.4359], ["Ga", 0.1667, 0.1667, 0.4359], ["Ga", 0.3333, 0.5, 0.4359], ["Ga", 0.5, 0.8333, 0.4359], ["Ga", 0.5, 0.3333, 0.4359], ["Ga", 0.6667, 0.6667, 0.4359], ["Ga", 0.8333, 1.0, 0.4359], ["Ga", 0.6667, 0.1667, 0.4359], ["Ga", 0.8333, 0.5, 0.4359], ["Ga", 0.0, 0.8333, 0.4359], ["Ga", 1.0, 0.3333, 0.4359], ["N", 0.0, 0.5, 0.4221], ["N", 0.1667, 0.8333, 0.4221], ["N", 0.0, 0.0, 0.4221], ["N", 0.1667, 0.3333, 0.4221], ["N", 0.3333, 0.6667, 0.4221], ["N", 0.3333, 0.1667, 0.4221], ["N", 0.5, 0.5, 0.4221], ["N", 0.6667, 0.8333, 0.4221], ["N", 0.5, 0.0, 0.4221], ["N", 0.6667, 0.3333, 0.4221], ["N", 0.8333, 0.6667, 0.4221], ["N", 0.8333, 0.1667, 0.4221], ["Ga", 0.0, 0.5, 0.38], ["Ga", 0.1667, 0.8333, 0.38], ["Ga", 0.0, 0.0, 0.38], ["Ga", 0.1667, 0.3333, 0.38], ["Ga", 0.3333, 0.6667, 0.38], ["Ga", 0.3333, 0.1667, 0.38], ["Ga", 0.5, 0.5, 0.38], ["Ga", 0.6667, 0.8333, 0.38], ["Ga", 0.5, 0.0, 0.38], ["Ga", 0.6667, 0.3333, 0.38], ["Ga", 0.8333, 0.6667, 0.38], ["Ga", 0.8333, 0.1667, 0.38], ["N", 0.1667, 0.6667, 0.3663], ["N", 0.3333, 1.0, 0.3663], ["N", 0.1667, 0.1667, 0.3663], ["N", 0.3333, 0.5, 0.3663], ["N", 0.5, 0.8333, 0.3663], ["N", 0.5, 0.3333, 0.3663], ["N", 0.6667, 0.6667, 0.3663], ["N", 0.8333, 1.0, 0.3663], ["N", 0.6667, 0.1667, 0.3663], ["N", 0.8333, 0.5, 0.3663], ["N", 0.0, 0.8333, 0.3663], ["N", 1.0, 0.3333, 0.3663], ["H", 0.3333, 1.0, 0.3443], ["H", 0.1667, 0.1667, 0.3443], ["H", 0.3333, 0.5, 0.3443], ["H", 0.5, 0.8333, 0.3443], ["H", 0.6667, 0.6667, 0.3443], ["H", 0.6667, 0.1667, 0.3443], ["H", 0.8333, 0.5, 0.3443], ["H", 0.0, 0.8333, 0.3443], ["H", 1.0, 0.3333, 0.3443], ["Ga", 0.0084, 0.5128, 0.9985], ["Ga", 0.1762, 0.8378, 0.9988], ["Ga", 0.0033, 0.0036, 0.998], ["Ga", 0.1788, 0.3404, 0.0009], ["Ga", 0.3387, 0.6666, 0.0032], ["Ga", 0.339, 0.1722, 0.0004], ["Ga", 0.5099, 0.5057, 0.0013], ["Ga", 0.6646, 0.838, 0.0002], ["Ga", 0.5044, 0.0081, 0.0013], ["Ga", 0.673, 0.3343, 0.0005], ["Ga", 0.8355, 0.6711, 0.002], ["Ga", 0.8357, 0.1658, 0.9992], ["N", 0.172, 0.6702, 0.014], ["N", 0.3357, 0.0045, 0.0139], ["N", 0.1685, 0.1695, 0.0134], ["N", 0.341, 0.5019, 0.0156], ["N", 0.4997, 0.838, 0.0148], ["N", 0.5075, 0.3378, 0.0144], ["N", 0.6702, 0.6749, 0.015], ["N", 0.837, 0.0016, 0.0134], ["N", 0.6743, 0.1695, 0.0147], ["N", 0.8401, 0.5037, 0.0133], ["N", 0.0081, 0.8386, 0.0123], ["N", 0.0063, 0.3403, 0.0104], ["Ga", 0.1668, 0.6672, 0.0561], ["Ga", 0.3333, 0.0003, 0.0559], ["Ga", 0.1666, 0.1665, 0.0556], ["Ga", 0.3345, 0.4999, 0.0569], ["Ga", 0.5006, 0.8343, 0.0565], ["Ga", 0.501, 0.3338, 0.0561], ["Ga", 0.6667, 0.6679, 0.0564], ["Ga", 0.834, 0.0001, 0.0555], ["Ga", 0.6677, 0.1669, 0.0563], ["Ga", 0.8342, 0.5, 0.0557], ["Ga", 0.0018, 0.835, 0.0552], ["Ga", 0.0005, 0.3344, 0.055], ["N", 0.0, 0.5, 0.0696], ["N", 0.1667, 0.8333, 0.0696], ["N", 0.0, 0.0, 0.0696], ["N", 0.1667, 0.3333, 0.0696], ["N", 0.3333, 0.6667, 0.0696], ["N", 0.3333, 0.1667, 0.0696], ["N", 0.5, 0.5, 0.0696], ["N", 0.6667, 0.8333, 0.0696], ["N", 0.5, 0.0, 0.0696], ["N", 0.6667, 0.3333, 0.0696], ["N", 0.8333, 0.6667, 0.0696], ["N", 0.8333, 0.1667, 0.0696], ["Ga", 0.0, 0.5, 0.1117], ["Ga", 0.1667, 0.8333, 0.1117], ["Ga", 0.0, 0.0, 0.1117], ["Ga", 0.1667, 0.3333, 0.1117], ["Ga", 0.3333, 0.6667, 0.1117], ["Ga", 0.3333, 0.1667, 0.1117], ["Ga", 0.5, 0.5, 0.1117], ["Ga", 0.6667, 0.8333, 0.1117], ["Ga", 0.5, 0.0, 0.1117], ["Ga", 0.6667, 0.3333, 0.1117], ["Ga", 0.8333, 0.6667, 0.1117], ["Ga", 0.8333, 0.1667, 0.1117], ["N", 0.1667, 0.6667, 0.1255], ["N", 0.3333, 1.0, 0.1255], ["N", 0.1667, 0.1667, 0.1255], ["N", 0.3333, 0.5, 0.1255], ["N", 0.5, 0.8333, 0.1255], ["N", 0.5, 0.3333, 0.1255], ["N", 0.6667, 0.6667, 0.1255], ["N", 0.8333, 1.0, 0.1255], ["N", 0.6667, 0.1667, 0.1255], ["N", 0.8333, 0.5, 0.1255], ["N", 0.0, 0.8333, 0.1255], ["N", 1.0, 0.3333, 0.1255], ["Ga", 0.1667, 0.6667, 0.1676], ["Ga", 0.3333, 1.0, 0.1676], ["Ga", 0.1667, 0.1667, 0.1676], ["Ga", 0.3333, 0.5, 0.1676], ["Ga", 0.5, 0.8333, 0.1676], ["Ga", 0.5, 0.3333, 0.1676], ["Ga", 0.6667, 0.6667, 0.1676], ["Ga", 0.8333, 1.0, 0.1676], ["Ga", 0.6667, 0.1667, 0.1676], ["Ga", 0.8333, 0.5, 0.1676], ["Ga", 0.0, 0.8333, 0.1676], ["Ga", 1.0, 0.3333, 0.1676], ["N", 0.0, 0.5, 0.1814], ["N", 0.1667, 0.8333, 0.1814], ["N", 0.0, 0.0, 0.1814], ["N", 0.1667, 0.3333, 0.1814], ["N", 0.3333, 0.6667, 0.1814], ["N", 0.3333, 0.1667, 0.1814], ["N", 0.5, 0.5, 0.1814], ["N", 0.6667, 0.8333, 0.1814], ["N", 0.5, 0.0, 0.1814], ["N", 0.6667, 0.3333, 0.1814], ["N", 0.8333, 0.6667, 0.1814], ["N", 0.8333, 0.1667, 0.1814], ["Ga", 0.0, 0.5, 0.2235], ["Ga", 0.1667, 0.8333, 0.2235], ["Ga", 0.0, 0.0, 0.2235], ["Ga", 0.1667, 0.3333, 0.2235], ["Ga", 0.3333, 0.6667, 0.2235], ["Ga", 0.3333, 0.1667, 0.2235], ["Ga", 0.5, 0.5, 0.2235], ["Ga", 0.6667, 0.8333, 0.2235], ["Ga", 0.5, 0.0, 0.2235], ["Ga", 0.6667, 0.3333, 0.2235], ["Ga", 0.8333, 0.6667, 0.2235], ["Ga", 0.8333, 0.1667, 0.2235], ["N", 0.1667, 0.6667, 0.2372], ["N", 0.3333, 1.0, 0.2372], ["N", 0.1667, 0.1667, 0.2372], ["N", 0.3333, 0.5, 0.2372], ["N", 0.5, 0.8333, 0.2372], ["N", 0.5, 0.3333, 0.2372], ["N", 0.6667, 0.6667, 0.2372], ["N", 0.8333, 1.0, 0.2372], ["N", 0.6667, 0.1667, 0.2372], ["N", 0.8333, 0.5, 0.2372], ["N", 0.0, 0.8333, 0.2372], ["N", 1.0, 0.3333, 0.2372], ["H", 0.3333, 1.0, 0.2592], ["H", 0.1667, 0.1667, 0.2592], ["H", 0.3333, 0.5, 0.2592], ["H", 0.5, 0.8333, 0.2592], ["H", 0.6667, 0.6667, 0.2592], ["H", 0.6667, 0.1667, 0.2592], ["H", 0.8333, 0.5, 0.2592], ["H", 0.0, 0.8333, 0.2592], ["H", 1.0, 0.3333, 0.2592], ["O", 0.1716, 0.3921, 0.7424], ["Sc", 0.9924, 0.5514, 0.8303], ["Si", 0.918, 0.5375, 0.6644], ["O", 0.2679, 0.4237, 0.8595], ["O", 0.8019, 0.4704, 0.864], ["Si", 0.6661, 0.3542, 0.7794], ["O", 0.7921, 0.2084, 0.7432], ["Si", 0.5081, 0.5172, 0.7873], ["O", 0.0085, 0.6576, 0.6879], ["N", 0.5909, 0.238, 0.901], ["O", 0.7696, 0.2107, 0.8602], ["O", 0.5082, 0.0178, 0.9619], ["O", 0.6625, 0.5042, 0.9188], ["N", 0.4735, 0.7633, 0.8559], ["N", 0.6264, 0.5997, 0.8614], ["N", 0.5711, 0.5855, 0.7538], ["Si", 0.6672, 0.5428, 0.7322], ["Sc", 0.4316, 0.4188, 0.8781], ["O", 0.3789, 0.5369, 0.9128], ["Sc", 0.2291, 0.5591, 0.7649], ["O", 0.1575, 0.3126, 0.6429], ["Sc", 0.247, 0.2626, 0.7599], ["Sc", 0.6476, 0.2237, 0.7153], ["O", 0.7137, 0.8679, 0.7272], ["O", 0.7468, 0.8824, 0.8447], ["N", 0.945, 0.842, 0.8747], ["O", 0.8155, 0.6963, 0.7266], ["Sc", 0.3302, 0.0856, 0.7192], ["O", 0.0124, 0.5184, 0.6409], ["Sc", 0.9994, 0.3436, 0.94], ["N", 0.9915, 0.2035, 0.6913], ["O", 0.4819, 0.0416, 0.8533], ["N", 0.2338, 0.2027, 0.7084], ["O", 0.3373, 0.4471, 0.7872], ["Sc", 0.4263, 0.9808, 0.7713], ["Sc", 0.6856, 0.805, 0.7726], ["O", 0.6119, 0.5096, 0.6971], ["O", 0.0957, 0.5625, 0.7934], ["Sc", 0.6296, 0.9871, 0.8703], ["O", 0.8795, 0.2122, 0.6411], ["O", 0.9704, 0.9473, 0.7045], ["N", 0.6039, 0.9406, 0.7708], ["Sc", 0.3202, 0.8433, 0.8426], ["O", 0.2066, 0.8182, 0.9599], ["O", 0.0776, 0.2552, 0.9144], ["N", 0.8716, 0.3304, 0.9086], ["Sc", 0.376, 0.1133, 0.8845], ["N", 0.5993, 0.665, 0.8085], ["O", 0.8924, 0.9139, 0.7799], ["Sc", 0.0271, 0.8414, 0.6705], ["O", 0.8639, 0.1422, 0.7902], ["O", 0.363, 0.2755, 0.9089], ["O", 0.9999, 0.0226, 0.9582], ["N", 0.1488, 0.8819, 0.6377], ["Sc", 0.946, 0.217, 0.882], ["O", 0.5317, 0.5138, 0.6473], ["Sc", 0.3885, 0.3086, 0.6766], ["O", 0.3599, 0.6488, 0.9633], ["O", 0.042, 0.5447, 0.956], ["Sc", 0.1658, 0.7436, 0.7195], ["O", 0.5698, 0.9672, 0.911], ["Si", 0.0906, 0.8689, 0.8924], ["Si", 0.8893, 0.9551, 0.8665], ["Sc", 0.8144, 0.9543, 0.9359], ["O", 0.9373, 0.6821, 0.814], ["O", 0.4912, 0.239, 0.6968], ["O", 0.0505, 0.5394, 0.7368], ["Si", 0.8067, 0.8221, 0.7098], ["Si", 0.3011, 0.978, 0.656], ["O", 0.6436, 0.8571, 0.9611], ["Sc", 0.9611, 0.5972, 0.7694], ["O", 0.6932, 0.3002, 0.6394], ["O", 0.7327, 0.7515, 0.9207], ["N", 0.5597, 0.3988, 0.7984], ["N", 0.2339, 0.9232, 0.6903], ["Sc", 0.5187, 0.3205, 0.9376], ["O", 0.0103, 0.1305, 0.7448], ["Sc", 0.1465, 0.9544, 0.7855], ["Si", 0.0588, 0.1232, 0.711], ["Si", 0.5969, 0.7216, 0.8436], ["O", 0.3337, 0.7516, 0.7437], ["O", 0.4904, 0.0383, 0.729], ["N", 0.5153, 0.5198, 0.9598], ["Si", 0.0094, 0.1885, 0.6559], ["O", 0.4856, 0.8195, 0.6855], ["Si", 0.3666, 0.5183, 0.9476], ["Sc", 0.7251, 0.558, 0.8249], ["O", 0.9881, 0.0377, 0.6444], ["Sc", 0.9862, 0.3329, 0.725], ["O", 0.1645, 0.6332, 0.8534], ["O", 0.1722, 0.0144, 0.9101], ["Sc", 0.7891, 0.6423, 0.889], ["N", 0.705, 0.4204, 0.7447], ["O", 0.7504, 0.7631, 0.6771], ["O", 0.012, 0.1083, 0.8529], ["Sc", 0.4538, 0.1549, 0.8211], ["O", 0.6639, 0.3083, 0.9616], ["N", 0.1244, 0.1485, 0.7951], ["Si", 0.9666, 0.0826, 0.78], ["O", 0.3415, 0.1494, 0.646], ["N", 0.4363, 0.9603, 0.6429], ["O", 0.2532, 0.6986, 0.9164], ["Sc", 0.453, 0.8427, 0.9417], ["Sc", 0.5304, 0.8772, 0.7252], ["O", 0.8461, 0.3806, 0.6832], ["O", 0.6552, 0.9175, 0.6394], ["Sc", 0.2007, 0.2449, 0.835], ["Si", 0.7187, 0.1155, 0.7736], ["O", 0.0948, 0.7958, 0.7543], ["Si", 0.677, 0.5971, 0.6667], ["O", 0.2203, 0.3779, 0.9599], ["N", 0.6109, 0.1795, 0.7854], ["N", 0.818, 0.6045, 0.6487], ["Si", 0.7655, 0.2405, 0.6605], ["O", 0.839, 0.1658, 0.9585], ["O", 0.0311, 0.7256, 0.9136], ["N", 0.306, 0.9456, 0.8075], ["O", 0.8132, 0.4393, 0.7981], ["N", 0.6652, 0.1031, 0.6807], ["Sc", 0.6714, 0.1638, 0.935], ["Sc", 0.2962, 0.6061, 0.8791], ["Si", 0.1285, 0.6928, 0.9366], ["Si", 0.6777, 0.6204, 0.9431], ["N", 0.3083, 0.1039, 0.7618], ["O", 0.3396, 0.1911, 0.9615], ["O", 0.8077, 0.659, 0.9637], ["N", 0.3649, 0.2296, 0.8505], ["Si", 0.751, 0.3182, 0.8833], ["Sc", 0.1815, 0.1668, 0.9348], ["O", 0.2239, 0.895, 0.8727], ["Si", 0.5606, 0.9459, 0.6626], ["N", 0.8232, 0.0142, 0.8929]]}, "structure_after_r2scan": {"lattice_angstrom": [[9.567, 5.524, 0.0], [-9.567, 5.524, 0.0], [0.0, 0.0, 46.492]], "sites_fractional": [["Ga", 0.998, 0.4969, 0.6025], ["Ga", 0.1598, 0.834, 0.6012], ["Ga", 0.9999, 0.9967, 0.6054], ["Ga", 0.1642, 0.3282, 0.6038], ["Ga", 0.3312, 0.6672, 0.5974], ["Ga", 0.3301, 0.1591, 0.6055], ["Ga", 0.5042, 0.5011, 0.6063], ["Ga", 0.665, 0.8427, 0.6049], ["Ga", 0.488, 0.9924, 0.6042], ["Ga", 0.6658, 0.3242, 0.6024], ["Ga", 0.8292, 0.6536, 0.6066], ["Ga", 0.8323, 0.1645, 0.6008], ["N", 0.164, 0.6658, 0.589], ["N", 0.3305, 0.0004, 0.5878], ["N", 0.1673, 0.163, 0.5904], ["N", 0.3344, 0.4981, 0.5919], ["N", 0.4966, 0.8309, 0.5883], ["N", 0.4986, 0.3319, 0.5919], ["N", 0.6671, 0.67, 0.593], ["N", 0.8353, 0.9996, 0.5895], ["N", 0.6611, 0.1552, 0.5888], ["N", 0.8301, 0.4941, 0.589], ["N", 0.9844, 0.8245, 0.5894], ["N", 0.0018, 0.3332, 0.5888], ["Ga", 0.1653, 0.667, 0.5468], ["Ga", 0.3338, 0.0012, 0.5472], ["Ga", 0.1667, 0.1648, 0.5484], ["Ga", 0.3338, 0.4982, 0.5478], ["Ga", 0.5014, 0.8351, 0.5469], ["Ga", 0.4991, 0.3324, 0.5488], ["Ga", 0.6679, 0.668, 0.5494], ["Ga", 0.8342, 0.9996, 0.5479], ["Ga", 0.6655, 0.1647, 0.5474], ["Ga", 0.8329, 0.5002, 0.5476], ["Ga", 0.9964, 0.8323, 0.548], ["Ga", 0.0005, 0.3336, 0.5473], ["N", 0.0, 0.5, 0.5339], ["N", 0.1667, 0.8333, 0.5339], ["N", 0.0, 0.0, 0.5339], ["N", 0.1667, 0.3333, 0.5339], ["N", 0.3333, 0.6667, 0.5339], ["N", 0.3333, 0.1667, 0.5339], ["N", 0.5, 0.5, 0.5339], ["N", 0.6667, 0.8333, 0.5339], ["N", 0.5, 0.0, 0.5339], ["N", 0.6667, 0.3333, 0.5339], ["N", 0.8333, 0.6667, 0.5339], ["N", 0.8333, 0.1667, 0.5339], ["Ga", 0.0, 0.5, 0.4918], ["Ga", 0.1667, 0.8333, 0.4918], ["Ga", 0.0, 0.0, 0.4918], ["Ga", 0.1667, 0.3333, 0.4918], ["Ga", 0.3333, 0.6667, 0.4918], ["Ga", 0.3333, 0.1667, 0.4918], ["Ga", 0.5, 0.5, 0.4918], ["Ga", 0.6667, 0.8333, 0.4918], ["Ga", 0.5, 0.0, 0.4918], ["Ga", 0.6667, 0.3333, 0.4918], ["Ga", 0.8333, 0.6667, 0.4918], ["Ga", 0.8333, 0.1667, 0.4918], ["N", 0.1667, 0.6667, 0.478], ["N", 0.3333, 1.0, 0.478], ["N", 0.1667, 0.1667, 0.478], ["N", 0.3333, 0.5, 0.478], ["N", 0.5, 0.8333, 0.478], ["N", 0.5, 0.3333, 0.478], ["N", 0.6667, 0.6667, 0.478], ["N", 0.8333, 1.0, 0.478], ["N", 0.6667, 0.1667, 0.478], ["N", 0.8333, 0.5, 0.478], ["N", 0.0, 0.8333, 0.478], ["N", 1.0, 0.3333, 0.478], ["Ga", 0.1667, 0.6667, 0.4359], ["Ga", 0.3333, 1.0, 0.4359], ["Ga", 0.1667, 0.1667, 0.4359], ["Ga", 0.3333, 0.5, 0.4359], ["Ga", 0.5, 0.8333, 0.4359], ["Ga", 0.5, 0.3333, 0.4359], ["Ga", 0.6667, 0.6667, 0.4359], ["Ga", 0.8333, 1.0, 0.4359], ["Ga", 0.6667, 0.1667, 0.4359], ["Ga", 0.8333, 0.5, 0.4359], ["Ga", 0.0, 0.8333, 0.4359], ["Ga", 1.0, 0.3333, 0.4359], ["N", 0.0, 0.5, 0.4221], ["N", 0.1667, 0.8333, 0.4221], ["N", 0.0, 0.0, 0.4221], ["N", 0.1667, 0.3333, 0.4221], ["N", 0.3333, 0.6667, 0.4221], ["N", 0.3333, 0.1667, 0.4221], ["N", 0.5, 0.5, 0.4221], ["N", 0.6667, 0.8333, 0.4221], ["N", 0.5, 0.0, 0.4221], ["N", 0.6667, 0.3333, 0.4221], ["N", 0.8333, 0.6667, 0.4221], ["N", 0.8333, 0.1667, 0.4221], ["Ga", 0.0, 0.5, 0.38], ["Ga", 0.1667, 0.8333, 0.38], ["Ga", 0.0, 0.0, 0.38], ["Ga", 0.1667, 0.3333, 0.38], ["Ga", 0.3333, 0.6667, 0.38], ["Ga", 0.3333, 0.1667, 0.38], ["Ga", 0.5, 0.5, 0.38], ["Ga", 0.6667, 0.8333, 0.38], ["Ga", 0.5, 0.0, 0.38], ["Ga", 0.6667, 0.3333, 0.38], ["Ga", 0.8333, 0.6667, 0.38], ["Ga", 0.8333, 0.1667, 0.38], ["N", 0.1667, 0.6667, 0.3663], ["N", 0.3333, 1.0, 0.3663], ["N", 0.1667, 0.1667, 0.3663], ["N", 0.3333, 0.5, 0.3663], ["N", 0.5, 0.8333, 0.3663], ["N", 0.5, 0.3333, 0.3663], ["N", 0.6667, 0.6667, 0.3663], ["N", 0.8333, 1.0, 0.3663], ["N", 0.6667, 0.1667, 0.3663], ["N", 0.8333, 0.5, 0.3663], ["N", 0.0, 0.8333, 0.3663], ["N", 1.0, 0.3333, 0.3663], ["H", 0.3333, 1.0, 0.3443], ["H", 0.1667, 0.1667, 0.3443], ["H", 0.3333, 0.5, 0.3443], ["H", 0.5, 0.8333, 0.3443], ["H", 0.6667, 0.6667, 0.3443], ["H", 0.6667, 0.1667, 0.3443], ["H", 0.8333, 0.5, 0.3443], ["H", 0.0, 0.8333, 0.3443], ["H", 1.0, 0.3333, 0.3443], ["Ga", 0.0069, 0.5129, 0.9981], ["Ga", 0.1733, 0.8375, 0.9988], ["Ga", 0.001, 0.0033, 0.9978], ["Ga", 0.1767, 0.3399, 0.0006], ["Ga", 0.3372, 0.6661, 0.0029], ["Ga", 0.3368, 0.1717, 0.9999], ["Ga", 0.5078, 0.5052, 0.001], ["Ga", 0.6637, 0.8377, 0.9999], ["Ga", 0.5019, 0.0064, 0.0008], ["Ga", 0.6697, 0.3326, 0.0003], ["Ga", 0.8333, 0.6711, 0.0022], ["Ga", 0.8333, 0.1654, 0.9988], ["N", 0.1708, 0.67, 0.014], ["N", 0.3342, 0.0043, 0.0138], ["N", 0.1669, 0.1694, 0.0133], ["N", 0.3393, 0.5013, 0.0155], ["N", 0.4985, 0.8372, 0.0147], ["N", 0.5053, 0.3374, 0.0143], ["N", 0.6677, 0.674, 0.0152], ["N", 0.8353, 0.0019, 0.0134], ["N", 0.6718, 0.1681, 0.0146], ["N", 0.838, 0.5029, 0.0131], ["N", 0.006, 0.8384, 0.0126], ["N", 0.0045, 0.3401, 0.0105], ["Ga", 0.1667, 0.6671, 0.0558], ["Ga", 0.3333, 0.0005, 0.0556], ["Ga", 0.1664, 0.1665, 0.0553], ["Ga", 0.3343, 0.4998, 0.0567], ["Ga", 0.5004, 0.8344, 0.0562], ["Ga", 0.5006, 0.3337, 0.0558], ["Ga", 0.6662, 0.6678, 0.0563], ["Ga", 0.8338, 0.0001, 0.0552], ["Ga", 0.6674, 0.1666, 0.0559], ["Ga", 0.834, 0.4998, 0.0555], ["Ga", 0.0017, 0.8351, 0.0551], ["Ga", 0.0003, 0.3344, 0.0546], ["N", 0.0, 0.5, 0.0696], ["N", 0.1667, 0.8333, 0.0696], ["N", 0.0, 0.0, 0.0696], ["N", 0.1667, 0.3333, 0.0696], ["N", 0.3333, 0.6667, 0.0696], ["N", 0.3333, 0.1667, 0.0696], ["N", 0.5, 0.5, 0.0696], ["N", 0.6667, 0.8333, 0.0696], ["N", 0.5, 0.0, 0.0696], ["N", 0.6667, 0.3333, 0.0696], ["N", 0.8333, 0.6667, 0.0696], ["N", 0.8333, 0.1667, 0.0696], ["Ga", 0.0, 0.5, 0.1117], ["Ga", 0.1667, 0.8333, 0.1117], ["Ga", 0.0, 0.0, 0.1117], ["Ga", 0.1667, 0.3333, 0.1117], ["Ga", 0.3333, 0.6667, 0.1117], ["Ga", 0.3333, 0.1667, 0.1117], ["Ga", 0.5, 0.5, 0.1117], ["Ga", 0.6667, 0.8333, 0.1117], ["Ga", 0.5, 0.0, 0.1117], ["Ga", 0.6667, 0.3333, 0.1117], ["Ga", 0.8333, 0.6667, 0.1117], ["Ga", 0.8333, 0.1667, 0.1117], ["N", 0.1667, 0.6667, 0.1255], ["N", 0.3333, 1.0, 0.1255], ["N", 0.1667, 0.1667, 0.1255], ["N", 0.3333, 0.5, 0.1255], ["N", 0.5, 0.8333, 0.1255], ["N", 0.5, 0.3333, 0.1255], ["N", 0.6667, 0.6667, 0.1255], ["N", 0.8333, 1.0, 0.1255], ["N", 0.6667, 0.1667, 0.1255], ["N", 0.8333, 0.5, 0.1255], ["N", 0.0, 0.8333, 0.1255], ["N", 1.0, 0.3333, 0.1255], ["Ga", 0.1667, 0.6667, 0.1676], ["Ga", 0.3333, 1.0, 0.1676], ["Ga", 0.1667, 0.1667, 0.1676], ["Ga", 0.3333, 0.5, 0.1676], ["Ga", 0.5, 0.8333, 0.1676], ["Ga", 0.5, 0.3333, 0.1676], ["Ga", 0.6667, 0.6667, 0.1676], ["Ga", 0.8333, 1.0, 0.1676], ["Ga", 0.6667, 0.1667, 0.1676], ["Ga", 0.8333, 0.5, 0.1676], ["Ga", 0.0, 0.8333, 0.1676], ["Ga", 1.0, 0.3333, 0.1676], ["N", 0.0, 0.5, 0.1814], ["N", 0.1667, 0.8333, 0.1814], ["N", 0.0, 0.0, 0.1814], ["N", 0.1667, 0.3333, 0.1814], ["N", 0.3333, 0.6667, 0.1814], ["N", 0.3333, 0.1667, 0.1814], ["N", 0.5, 0.5, 0.1814], ["N", 0.6667, 0.8333, 0.1814], ["N", 0.5, 0.0, 0.1814], ["N", 0.6667, 0.3333, 0.1814], ["N", 0.8333, 0.6667, 0.1814], ["N", 0.8333, 0.1667, 0.1814], ["Ga", 0.0, 0.5, 0.2235], ["Ga", 0.1667, 0.8333, 0.2235], ["Ga", 0.0, 0.0, 0.2235], ["Ga", 0.1667, 0.3333, 0.2235], ["Ga", 0.3333, 0.6667, 0.2235], ["Ga", 0.3333, 0.1667, 0.2235], ["Ga", 0.5, 0.5, 0.2235], ["Ga", 0.6667, 0.8333, 0.2235], ["Ga", 0.5, 0.0, 0.2235], ["Ga", 0.6667, 0.3333, 0.2235], ["Ga", 0.8333, 0.6667, 0.2235], ["Ga", 0.8333, 0.1667, 0.2235], ["N", 0.1667, 0.6667, 0.2372], ["N", 0.3333, 1.0, 0.2372], ["N", 0.1667, 0.1667, 0.2372], ["N", 0.3333, 0.5, 0.2372], ["N", 0.5, 0.8333, 0.2372], ["N", 0.5, 0.3333, 0.2372], ["N", 0.6667, 0.6667, 0.2372], ["N", 0.8333, 1.0, 0.2372], ["N", 0.6667, 0.1667, 0.2372], ["N", 0.8333, 0.5, 0.2372], ["N", 0.0, 0.8333, 0.2372], ["N", 1.0, 0.3333, 0.2372], ["H", 0.3333, 1.0, 0.2592], ["H", 0.1667, 0.1667, 0.2592], ["H", 0.3333, 0.5, 0.2592], ["H", 0.5, 0.8333, 0.2592], ["H", 0.6667, 0.6667, 0.2592], ["H", 0.6667, 0.1667, 0.2592], ["H", 0.8333, 0.5, 0.2592], ["H", 0.0, 0.8333, 0.2592], ["H", 1.0, 0.3333, 0.2592], ["O", 0.1654, 0.3805, 0.7436], ["Sc", 0.9841, 0.5431, 0.8305], ["Si", 0.9107, 0.5282, 0.6647], ["O", 0.2522, 0.4162, 0.8596], ["O", 0.7945, 0.466, 0.8637], ["Si", 0.6594, 0.3431, 0.7801], ["O", 0.7843, 0.1972, 0.7435], ["Si", 0.4982, 0.5038, 0.7879], ["O", 0.9985, 0.6469, 0.6885], ["N", 0.5848, 0.2349, 0.9009], ["O", 0.7635, 0.2069, 0.86], ["O", 0.5034, 0.0113, 0.9616], ["O", 0.6692, 0.5041, 0.9201], ["N", 0.4651, 0.7558, 0.8559], ["N", 0.6169, 0.5919, 0.8614], ["N", 0.5559, 0.5681, 0.7539], ["Si", 0.6582, 0.5317, 0.7329], ["Sc", 0.4185, 0.4127, 0.877], ["O", 0.3721, 0.5338, 0.9128], ["Sc", 0.2226, 0.549, 0.7658], ["O", 0.1529, 0.3078, 0.6432], ["Sc", 0.2403, 0.2493, 0.7605], ["Sc", 0.6406, 0.2153, 0.7162], ["O", 0.7033, 0.8567, 0.727], ["O", 0.7379, 0.8744, 0.8447], ["N", 0.9377, 0.8377, 0.8745], ["O", 0.8049, 0.687, 0.7278], ["Sc", 0.323, 0.0745, 0.7197], ["O", 0.008, 0.5128, 0.6412], ["Sc", 0.9934, 0.3425, 0.9391], ["N", 0.986, 0.1956, 0.6917], ["O", 0.4744, 0.0377, 0.8535], ["N", 0.227, 0.1926, 0.7088], ["O", 0.3268, 0.4311, 0.7893], ["Sc", 0.4152, 0.9662, 0.7717], ["Sc", 0.6752, 0.7929, 0.7726], ["O", 0.6072, 0.5005, 0.6973], ["O", 0.0882, 0.5514, 0.7939], ["Sc", 0.6237, 0.9813, 0.8697], ["O", 0.8742, 0.2065, 0.6414], ["O", 0.9633, 0.9374, 0.7048], ["N", 0.5953, 0.9288, 0.7708], ["Sc", 0.312, 0.838, 0.8434], ["O", 0.1972, 0.8176, 0.9601], ["O", 0.0717, 0.254, 0.9142], ["N", 0.8642, 0.3262, 0.9082], ["Sc", 0.3682, 0.1097, 0.8842], ["N", 0.5888, 0.654, 0.8085], ["O", 0.8815, 0.9008, 0.7793], ["Sc", 0.0207, 0.8313, 0.6714], ["O", 0.8558, 0.1298, 0.7902], ["O", 0.3583, 0.2734, 0.9084], ["O", 0.9961, 0.0246, 0.9584], ["N", 0.1419, 0.8781, 0.6378], ["Sc", 0.9421, 0.2154, 0.8811], ["O", 0.5267, 0.509, 0.6474], ["Sc", 0.3832, 0.3009, 0.6781], ["O", 0.3572, 0.6469, 0.9633], ["O", 0.0381, 0.5439, 0.9559], ["Sc", 0.1563, 0.7305, 0.7205], ["O", 0.5693, 0.9654, 0.9107], ["Si", 0.0832, 0.8669, 0.8924], ["Si", 0.8823, 0.9508, 0.8658], ["Sc", 0.8112, 0.9517, 0.935], ["O", 0.9283, 0.6723, 0.8132], ["O", 0.4849, 0.2316, 0.6981], ["O", 0.0451, 0.5275, 0.7374], ["Si", 0.7992, 0.8125, 0.7103], ["Si", 0.2948, 0.9704, 0.6563], ["O", 0.6427, 0.8568, 0.9611], ["Sc", 0.9502, 0.5817, 0.7698], ["O", 0.6857, 0.2909, 0.6397], ["O", 0.7254, 0.7481, 0.9201], ["N", 0.5523, 0.3873, 0.7989], ["N", 0.2266, 0.9116, 0.6904], ["Sc", 0.5154, 0.3197, 0.9367], ["O", 0.0015, 0.12, 0.7447], ["Sc", 0.1334, 0.9391, 0.7858], ["Si", 0.0519, 0.1133, 0.7112], ["Si", 0.588, 0.7137, 0.8434], ["O", 0.3254, 0.7426, 0.7444], ["O", 0.4839, 0.0295, 0.7292], ["N", 0.5124, 0.5183, 0.9594], ["Si", 0.0049, 0.1835, 0.6564], ["O", 0.4776, 0.8096, 0.6852], ["Si", 0.3629, 0.5162, 0.9474], ["Sc", 0.7173, 0.5478, 0.8251], ["O", 0.9833, 0.0336, 0.6444], ["Sc", 0.9815, 0.3219, 0.7263], ["O", 0.1548, 0.6295, 0.8541], ["O", 0.1631, 0.0124, 0.9101], ["Sc", 0.7819, 0.6377, 0.8886], ["N", 0.7021, 0.4135, 0.7456], ["O", 0.7471, 0.7539, 0.6774], ["O", 0.0042, 0.1034, 0.8521], ["Sc", 0.4437, 0.1463, 0.8209], ["O", 0.6558, 0.3029, 0.9617], ["N", 0.1152, 0.1338, 0.7947], ["Si", 0.9575, 0.0695, 0.7798], ["O", 0.3382, 0.1442, 0.6465], ["N", 0.4297, 0.9516, 0.6429], ["O", 0.2499, 0.699, 0.9169], ["Sc", 0.4539, 0.8391, 0.9408], ["Sc", 0.5208, 0.8672, 0.7252], ["O", 0.8383, 0.3719, 0.6832], ["O", 0.6507, 0.9107, 0.6397], ["Sc", 0.1926, 0.2418, 0.8336], ["Si", 0.7104, 0.1038, 0.7738], ["O", 0.083, 0.7803, 0.7546], ["Si", 0.6713, 0.5882, 0.667], ["O", 0.2175, 0.3761, 0.9599], ["N", 0.6031, 0.1682, 0.7856], ["N", 0.811, 0.5946, 0.6486], ["Si", 0.7576, 0.2311, 0.6609], ["O", 0.8348, 0.1665, 0.9584], ["O", 0.0257, 0.7242, 0.9137], ["N", 0.2957, 0.9338, 0.8079], ["O", 0.8051, 0.4262, 0.7991], ["N", 0.6578, 0.0936, 0.6811], ["Sc", 0.6653, 0.16, 0.9346], ["Sc", 0.2862, 0.6004, 0.879], ["Si", 0.1241, 0.6932, 0.9366], ["Si", 0.676, 0.6202, 0.943], ["N", 0.2973, 0.0873, 0.7622], ["O", 0.3364, 0.1919, 0.9613], ["O", 0.8062, 0.6687, 0.9642], ["N", 0.3552, 0.2251, 0.8499], ["Si", 0.7437, 0.3134, 0.8829], ["Sc", 0.177, 0.1672, 0.9344], ["O", 0.2173, 0.8938, 0.8732], ["Si", 0.5544, 0.9374, 0.6629], ["N", 0.8191, 0.0124, 0.8923]]}, "definitions": "The barrier for holes is the channel's valence edge less the insulator's, and that for electrons is the insulator's conduction edge less the channel's. By our own rule, the glass's valence edge passes over one filled level for every 20 anions, which in oxides usually puts it 0.2 to 0.7 eV under the highest, and with nitrogen can put it further. Its conduction edge passes over up to as many empty levels that are spread over fewer than ten atoms.", "run_times": ["r²SCAN and HSE06 on the channel's crystal (4 atoms): 11 s on 16 vCPUs (Intel Xeon).", "melt, quench and vibrations of the glass with PET-MAD, 6 runs (112 atoms): 1,580 to 2,376 s each on 4 vCPUs (AMD EPYC, Intel Xeon).", "r²SCAN relaxation of the glass in the DFT code, 6 runs (112 atoms): 109 to 357 s each on 16 vCPUs (AMD EPYC, Intel Xeon).", "levels of the glass in the DFT code, once with HSE06 and twice with dielectric-dependent PBE0, 6 runs (112 atoms): 243 to 431 s each on 16 vCPUs (AMD EPYC, Intel Xeon).", "melt and quench of the insulator on the channel with PET-MAD, 10 runs (300 atoms): 1,520 to 2,464 s each on 16 vCPUs (AMD EPYC).", "r²SCAN relaxation of the stack in the DFT code, 10 runs (390 atoms): 380 to 818 s each on 16 vCPUs (AMD EPYC, Intel Xeon)."]}